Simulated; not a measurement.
{"formula": "Mg5HfAu6", "space_group": "Immm", "property": "orbital make-up of the electronic states", "method": {"name": "r²SCAN, with Löwdin's projections of the states", "program": "our DFT code", "known_error": "In our tests on 61 crystals, our DFT code and VASP agreed within 0.05 eV on a centre and 1 point on a share nine times in ten, but another choice of orbitals often changes a share by 10 to 60% of itself, and typically moves a centre by 0.1 eV, or by 0.3 for an early metal's d and 0.7 for a metal's p."}, "notes": ["Our DFT code projects the states on free atoms' orbitals, made orthogonal by Löwdin's method, and our own script averages over energy, so counts and shares are approximate.", "A shell's centre is the mean energy of the middle 80% of its filled states, over all its element's atoms, and its marks are the means around their 10% and 90% points. Its count includes its share of the bonds, so a formally empty shell has one too.", "Energies are from the Fermi level, and states are counted down to −12 eV, or −17 for Hf 5d. A shell may have gaps between its marks, so its centre is a mean and needn't be a level. Weight in a distant band can pull a mark far out, and the centre too.", "Densities of states are of both spins, and are converged to about 5%, except beside narrow peaks and in dips. Those at the Fermi level are averaged over about 0.1 eV, so beside a steep edge they take in its tail.", "These states are calculated without spin–orbit coupling, which would split Au 5d and Hf 5d."], "caution": "Some of these results are doubtful; see the notes after them.", "values": {"filled_shells": {"Hf 5d": {"electrons_per_atom": 3.4, "centre_eV": -3.09, "lower_mark_eV": -6.4, "upper_mark_eV": -0.3}, "Au 5d": {"electrons_per_atom": 9.7, "centre_eV": -5.18, "lower_mark_eV": -6.2, "upper_mark_eV": -4.0}}, "states_at_the_fermi_level_per_eV_per_atom": 0.34, "mean_states_per_eV_per_atom_in_ranges_from_the_fermi_level": {"−1.5 to 0 eV": 0.33, "−0.3 to 0 eV": 0.33, "0 to 0.3 eV": 0.34, "0 to 1.5 eV": 0.34}, "shares_at_the_fermi_level_percent": {"Hf 5d": 29, "Au 5d": 10, "the rest": 61}, "states_at_the_fermi_level_per_eV_per_atom_of_its_element": {"Hf 5d": 1.2, "Au 5d": 0.065}}, "structure": {"cell": {"a": 4.669, "b": 6.595, "c": 14.016}, "sites": [["Mg", "2a", 0, 0, 0], ["Mg", "4i", 0, 0, 0.3301], ["Mg", "4j", 0.5, 0, 0.167], ["Hf", "2d", 0.5, 0, 0.5], ["Au", "4h", 0, 0.2426, 0.5], ["Au", "8l", 0, 0.2494, 0.1638]], "relaxed_in": "r²SCAN", "starting_structure": "a calculated one from the Alexandria database"}, "ground_state": {"method": "r²SCAN", "program": "our DFT code", "energy_above_hull_meV_per_atom": 20, "magnetic_order": "none"}, "notes_on_the_results": {"notes": ["Within 1.5 eV of the Fermi level the density of states, per eV and atom and averaged over about 0.1 eV, is highest (0.39) at −0.75 eV. Within 1.5 eV of the Fermi level it is lowest (0.26) at +1.45 eV.", "The rest of the states lies in shells that aren't named, such as most elements' outer s, or in no orbital, as between the atoms. At the Fermi level it is so large that the named shells are a poor description. Most metals' empty p shells aren't projected on, so their neighbours' counts and shares take in part of that weight.", "The remaining notes are on the crystal's structure and ground state.", "The crystal's relaxation began in space group C2/m with 12 atoms in the primitive cell, and ended within 0.03 Å of the higher symmetry of space group Immm."]}, "run_times": {"this_property": ["Our DFT code, r²SCAN single point with density of states (12 atoms, 288 k-points, 1,815-point k-mesh for the density of states): 66 s on 16 vCPUs (AMD EPYC)."]}}